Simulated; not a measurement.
{"formula": "Tl2CrO4", "space_group": "C2/m", "property": "dielectric response", "method": {"name": "r²SCAN perturbation theory, at 0 K", "program": "dft", "known_error": "In our tests against measurements, in r²SCAN, electronic permittivities under 5, in transition metals' compounds, were typically 10% off (4 crystals), and static ones under 20 were 4% off (85, mostly measured at room temperature)."}, "notes": ["The indices and the reflectance, at normal incidence, hold well below the gap and above the vibrations, and the polarisability is by Clausius and Mossotti's relation. A single permittivity is a mean over directions, and the single index and the reflectance follow from the mean electronic permittivity. The principal indices are listed lowest first, and the birefringence is their spread.", "Tensors have x along a and y in the plane of a and b, and a Born tensor is that of the atom at its site's listed position, with a row for each direction of the field. An element's sites are numbered in the structure's order.", "The listed frequencies are harmonic, at Γ and transverse, with each degenerate set given once. Stability away from Γ wasn't calculated.", "The values leave out spin–orbit coupling.", "The remaining notes are on the crystal's structure and ground state.", "The gap in r²SCAN is typically 20 to 30% too narrow, by our tests."], "caution": "Some of these results are doubtful; see the notes after them.", "structure": {"cell": {"a": 12.757, "b": 5.795, "c": 14.706, "beta": 113.42}, "sites": [["Tl", "4i", 0.0058, 0, 0.1331], ["Tl", "4i", 0.1225, 0, 0.6323], ["Tl", "4i", 0.3174, 0, 0.8875], ["Tl", "4i", 0.4228, 0, 0.6133], ["Cr", "4i", 0.2235, 0, 0.3615], ["Cr", "4i", 0.3604, 0, 0.1419], ["O", "4i", 0.1723, 0, 0.4475], ["O", "4i", 0.2264, 0, 0.0641], ["O", "4i", 0.3637, 0, 0.4136], ["O", "4i", 0.4432, 0, 0.0796], ["O", "8j", 0.1106, 0.2647, 0.7889], ["O", "8j", 0.1782, 0.2328, 0.2915]], "relaxed_in": "r²SCAN", "starting_structure": "a measured one from the Crystallography Open Database"}, "values": {"static_permittivity": 19.1, "electronic_permittivity": 4.58, "ionic_permittivity": 14.5, "refractive_index": 2.14, "principal_refractive_indices": [2.082, 2.127, 2.208], "birefringence": 0.126, "reflectance_below_the_gap": 0.132, "electronic_polarisability_Å3_per_formula_unit": 16.2, "static_permittivity_tensor": [[17.9, 0, -0.5], [0, 20.9, 0], [-0.5, 0, 18.4]], "electronic_permittivity_tensor": [[4.46, 0, 0.09], [0, 4.87, 0], [0.09, 0, 4.4]], "born_charges_e": [{"site": "Tl1", "mean": 1.89, "tensor": [[1.99, 0, 0.24], [0, 2.01, 0], [0.42, 0, 1.67]]}, {"site": "Tl2", "mean": 2.03, "tensor": [[1.85, 0, -0.32], [0, 2.43, 0], [-0.43, 0, 1.82]]}, {"site": "Tl3", "mean": 1.95, "tensor": [[1.89, 0, 0.09], [0, 1.78, 0], [-0.01, 0, 2.18]]}, {"site": "Tl4", "mean": 1.87, "tensor": [[1.97, 0, -0.05], [0, 1.57, 0], [0.12, 0, 2.06]]}, {"site": "Cr1", "mean": 2.66, "tensor": [[2.58, 0, -0.13], [0, 2.86, 0], [0.11, 0, 2.54]]}, {"site": "Cr2", "mean": 2.82, "tensor": [[2.69, 0, 0.16], [0, 3.16, 0], [-0.24, 0, 2.6]]}, {"site": "O1", "mean": -1.42, "tensor": [[-1.82, 0, 1.16], [0, -0.61, 0], [1.13, 0, -1.83]]}, {"site": "O2", "mean": -1.44, "tensor": [[-2.16, 0, -1.19], [0, -0.69, 0], [-1.02, 0, -1.48]]}, {"site": "O3", "mean": -1.6, "tensor": [[-2.76, 0, -0.74], [0, -0.74, 0], [-0.88, 0, -1.29]]}, {"site": "O4", "mean": -1.65, "tensor": [[-2.55, 0, 0.82], [0, -0.67, 0], [0.97, 0, -1.74]]}, {"site": "O5", "mean": -1.81, "tensor": [[-0.91, 0.06, 0.12], [0.04, -2.89, -1.34], [0.07, -1.02, -1.63]]}, {"site": "O6", "mean": -1.75, "tensor": [[-0.93, 0.15, -0.14], [0.11, -2.67, 1.03], [-0.14, 0.94, -1.64]]}], "infrared_active_frequencies_cm-1": [20, 26, 30, 44, 45, 46, 54, 59, 62, 68, 68, 73, 75, 85, 97, 102, 116, 126, 138, 141, 155, 339, 341, 347, 361, 372, 373, 379, 381, 386, 390, 857, 860, 864, 876, 878, 892, 902, 910], "permittivity_that_each_adds": [0.01, 0.35, 0.5, 0.11, 0.0, 0.03, 0.03, 1.15, 0.14, 4.25, 2.03, 0.4, 3.38, 0.42, 0.62, 0.23, 0.01, 0.02, 0.11, 0.03, 0.13, 0.0, 0.0, 0.0, 0.0, 0.0, 0.01, 0.0, 0.0, 0.01, 0.0, 0.14, 0.08, 0.14, 0.01, 0.01, 0.08, 0.01, 0.05], "other_optical_frequencies_cm-1": [12, 15, 25, 26, 34, 42, 43, 44, 46, 54, 60, 63, 74, 77, 85, 85, 100, 106, 113, 115, 127, 129, 136, 144, 341, 343, 344, 354, 377, 380, 382, 385, 386, 397, 858, 860, 869, 880, 883, 895, 906, 920], "highest_polar_longitudinal_frequency_cm-1": 942}, "ground_state": {"method": "r²SCAN", "program": "dft", "energy_above_hull_meV_per_atom": 0, "magnetic_order": "none"}, "notes_on_the_results": {"notes": ["Of the 14.5 that the ions add to the mean permittivity, 4.25 comes from the vibration at 68 cm⁻¹ (kinetic energy 50% O, 26% Cr and 24% Tl), 3.38 from that at 75 cm⁻¹ (47% O, 27% Cr and 27% Tl) and 2.03 from that at 68 cm⁻¹ (49% O, 28% Tl and 23% Cr). The lowest vibration that adds 0.1 or more is at 26 cm⁻¹ (91% Tl), and adds 0.35. The polar vibrations' mean frequency, weighted by what each adds and taken over inverse squares, is 63 cm⁻¹.", "The lowest optical vibration's kinetic energy is 84% Tl, and the highest one's 66% O and 34% Cr.", "The lowest frequency is too near zero to tell whether the crystal would distort, since for such a vibration a real one under 20 cm⁻¹ can't be told from an imaginary one.", "The structure's symmetry forbids piezoelectricity."]}, "run_times": {"this_property": ["r²SCAN DFPT Γ-point phonons, permittivity and Born charges with their ground state (28 atoms, 36 k-points, further k-points of its own for the field's response): 3.1 min on 16 vCPUs (Intel Xeon)."]}}